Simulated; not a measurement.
{"material": "A free film of polar orthorhombic (Pca2₁) ZrO2 with (010) faces, 8 layers of cations thick, at its crystal's own lattice, with 2 × (O replaced by 2 F) on each face of the cell", "series": ["A free film of polar orthorhombic (Pca2₁) ZrO2 with (010) faces, 8 layers of cations thick, at its crystal's own lattice, with both faces ended alike. What changes is the ending.", "A free film of polar orthorhombic (Pca2₁) ZrO2 with (010) faces, at its crystal's own lattice, with 2 × (O replaced by 2 F) on each face of the cell. What changes is the thickness.", "A free film of a compound in the phase polar orthorhombic (Pca2₁) with (010) faces, 8 layers of cations thick, at its crystal's own lattice, with 2 × (O replaced by 2 F) on each face of the cell. What changes is the compound.", "A free film of ZrO2 with faces that come from the fluorite cube's {100}, 8 layers of cations thick, at its crystal's own lattice, with 2 × (O replaced by 2 F) on each face of the cell. What changes is the phase and its face."], "method": "Plane-wave PAW DFT in VASP 6.6.1, with static nuclei and a 600 eV cutoff, on a neutral periodic film of Zr16O28F8 with 14 Å of vacuum and a dipole correction. It was cut from the crystal's r²SCAN+rVV10 structure (indexed on a cell of 5.273, 5.062 and 5.085 Å at 90.0°, 90.0° and 90.0°), with a face of 5.085 × 5.273 Å at 90.0°. Energies are on a 2×2 k-mesh that is shifted off Γ. Levels are on a 2×2 one with Γ, which can miss a band's edge, and so are HSE06's energies, as differences from r²SCAN+rVV10's. One-shot HSE06 is HSE06's energy and levels on r²SCAN+rVV10's orbitals, without self-consistency. There is no vibrational energy, substrate or electrode. The learned potential PET-MAD, with an electrostatic term of ours, relaxed 519 arrangements of a face on 1 cut of the crystal, with the inside held, and then 12 whole films. It also relaxed 15 starts made from the forms that like films take at another thickness or strain, in a smaller cell or in a like compound. This film comes from such a start. With steps from PET-MAD, r²SCAN+rVV10 relaxed 2 structures, and this is the lowest that keeps the phase. The others ended +0.69 eV from it. No larger cell was searched, and no other phase unless this film or a like one fell into it. Every atom was free, with no symmetry. The other functionals' values are single points on that structure and on its crystal's. By our own marks, a film keeps its phase if at most a twentieth of its middle layers' bonds break, as few are new, and as vectors they lie within 0.35 Å of the crystal's on average. A bond that moves by over 1.2 Å counts as broken.", "known_errors": ["We have no measured energy for this sort of ending.", "The crystals' ionisation energies in HSE06, one-shot or self-consistent, against 9 from photoemission on oxides and GaN: 7% off on average (our mark is 10%), and 3 are too large in size; the changes between them are 71% off (mark 50%), and 24 of 27 go the right way. This missed our marks.", "A search with twice the effort, from another seed, found a lower form, by over 0.02 J/m², in 3 of 34 films with an ending or moved ions that keep their phase. The largest gain was 0.09 J/m², or 8% of their mean surface energy.", "The records give the forms so found, but a film with no such start may have missed as much.", "In PBEsol, Quantum ESPRESSO's energies for each area differ from VASP's by 1.1% on average, in 82 of our bare films.", "On average over the 319 of our bare ZrO2 films that had both, one-shot HSE06 differs from self-consistent HSE06 by 0.2% in the energy for each area, +0.05 eV (+0.6%) in the ionisation energy and +0.12 eV (+2.4%) in the gap."], "doubts": ["Some of these results are doubtful; see the notes after them."], "thickness_at_the_crystal's_density_nm": 2.02, "r²SCAN+rVV10_phase": "Of the 72 bonds that its middle has as cut, it has broken 0, and it has made 0 new. As vectors they lie 0.02 Å from the crystal's. The coordination there is 6.7. So it keeps its phase.", "energies": {"about": "The film's energy over that of its crystal and the gases, for the area of its two faces, so it's their mean. The cell takes up 8 HF and gives off 4 H2O, as free molecules at 0 K.", "surface_energy_J_per_m2": {"r²SCAN+rVV10": -1.31, "r²SCAN": -1.45, "PBEsol": -1.202, "LDA": -1.357, "one-shot HSE06": -1.308, "HSE06": -1.313}, "the_compound's_usual_phase": "monoclinic (P2₁/c)", "the_film's_energy_over_that_phase's_crystal_and_the_gases_meV_per_cation": {"r²SCAN+rVV10": -239.3, "r²SCAN": -253.5, "PBEsol": -199.2, "LDA": -243.7, "one-shot HSE06": -211.2, "HSE06": -212.0}, "its_own_crystal's_part_of_that_meV_per_cation": {"r²SCAN+rVV10": 34.8, "r²SCAN": 50.0, "PBEsol": 52.3, "LDA": 40.1, "one-shot HSE06": 62.4, "HSE06": 62.7}, "coverage": "7.46 × (O replaced by 2 F) per nm²", "energy_of_the_change_from_the_bare_film_eV": {"for": "each (O replaced by 2 F)", "r²SCAN+rVV10": -2.848, "r²SCAN": -2.772, "PBEsol": -2.436, "LDA": -2.749, "one-shot HSE06": -2.558, "HSE06": -2.56, "methods_agree_on_the_sign": "yes"}}, "r²SCAN+rVV10_stress": {"about": "The film's stress beyond its crystal's, as the mean of its two faces. It's positive where a face would shrink, and x is along the cell's first axis.", "surface_stress_N_per_m": {"xx": 1.05, "yy": 0.2, "xy": 0.0}}, "r²SCAN+rVV10_polarisation": {"cations'_mean_shift_against_the_anions_along_x_y_and_the_normal_A": {"in_the_crystal": [-0.289, 0.0, 0.0], "in_the_film's_middle": [-0.284, 0.0, 0.0]}, "about_that_shift": "The film's is the crystal's, plus the mean change in each middle cation's offset from the centre of the 8 anions that are its nearest in the unstrained crystal.", "that_shift_in_the_middle_along_the_crystal's_as_percent_of_it": 98}, "levels_eV": {"the_top's_vacuum_over_the_bottom's": {"r²SCAN+rVV10": 0.0, "r²SCAN": 0.0, "PBEsol": 0.0, "LDA": 0.0, "HSE06": 0.0}, "about_the_edges": "Against the vacuum beside each face. The film's own edges are its last filled and first empty levels, wherever in the film they lie. The crystal's edges are those of the bulk, placed by the mean potential at the middle layers' cations, so they leave out surface states and confinement.", "the_film's_own_edges": {"r²SCAN+rVV10": {"top": {"ionisation_energy": 8.09, "electron_affinity": 3.66}, "bottom": {"ionisation_energy": 8.09, "electron_affinity": 3.66}, "gap": 4.43}, "one-shot HSE06": {"top": {"ionisation_energy": 8.85, "electron_affinity": 3.17}, "bottom": {"ionisation_energy": 8.85, "electron_affinity": 3.17}, "gap": 5.68}, "HSE06": {"top": {"ionisation_energy": 8.88, "electron_affinity": 3.31}, "bottom": {"ionisation_energy": 8.88, "electron_affinity": 3.31}, "gap": 5.57}}, "the_crystal's_edges": {"r²SCAN+rVV10": {"top": {"ionisation_energy": 8.09, "electron_affinity": 3.71}, "bottom": {"ionisation_energy": 8.09, "electron_affinity": 3.71}, "gap": 4.38}, "one-shot HSE06": {"top": {"ionisation_energy": 8.84, "electron_affinity": 3.23}, "bottom": {"ionisation_energy": 8.84, "electron_affinity": 3.23}, "gap": 5.61}, "HSE06": {"top": {"ionisation_energy": 8.88, "electron_affinity": 3.38}, "bottom": {"ionisation_energy": 8.88, "electron_affinity": 3.38}, "gap": 5.51}}, "change_in_the_crystal's_ionisation_energy_from_the_bare_film_as_the_faces'_mean": {"r²SCAN+rVV10": 0.49, "one-shot HSE06": 0.49, "HSE06": 0.53, "methods_agree_on_the_sign": "yes"}}, "r²SCAN+rVV10_structure": {"about": "Coordinations are Hoppe's effective ones, with their weighted bond lengths. An anion's charge is Bader's, with its hydrogens'. A face's anions are those down to 1.2 Å under its outer layer of cations.", "space_group_within_0.05_A": "Pca2_1", "its_cut_leaves_two_like_faces": true, "the_crystal": {"coordination": 6.8, "bond_A": 2.148, "bader_charge_e": 2.68, "anions": ["4 O on 3 cations at 2.12 Å, -1.33 e", "4 O on 4 cations at 2.19 Å, -1.35 e"]}, "layers_of_cations_from_the_top": {"coordination": [6.9, 6.7, 6.7, 6.8, 6.8, 6.7, 6.7, 6.9], "bond_A": [2.107, 2.151, 2.147, 2.147, 2.147, 2.147, 2.151, 2.107], "bader_charge_e": [2.79, 2.68, 2.68, 2.68, 2.68, 2.68, 2.68, 2.79]}, "spacings_between_them_A": [2.698, 2.372, 2.703, 2.362, 2.703, 2.372, 2.699], "their_changes_from_the_crystal's_percent": [-0.2, 0.6, 0.0, 0.1, 0.0, 0.6, -0.2], "each_face's_anions_and_any_foreign_ones_inside": {"top": ["4 F on 2 cations at 2.12 Å, -0.74 e", "2 O on 3 cations at 2.11 Å, -1.32 e"], "bottom": ["4 F on 2 cations at 2.12 Å, -0.74 e", "2 O on 3 cations at 2.11 Å, -1.32 e"]}, "cell_A": [[5.085, 0.0, 0.0], [0.0, 5.273, 0.0], [0.0, 0.0, 34.3]], "fractional_positions": {"F": "0.9521 0.1957 0.7958; 0.4521 0.3042 0.7958; 0.0158 0.7231 0.7843; 0.5157 0.7768 0.7843; 0.5154 0.2765 0.2157; 0.0154 0.2230 0.2157; 0.4520 0.8039 0.2042; 0.9520 0.6957 0.2042", "Zr": "0.7420 0.4677 0.7610; 0.2420 0.0322 0.7610; 0.7465 0.9714 0.6824; 0.2465 0.5284 0.6824; 0.7474 0.4700 0.6132; 0.2474 0.0298 0.6132; 0.7465 0.9695 0.5344; 0.2465 0.5303 0.5344; 0.7465 0.4695 0.4656; 0.2465 0.0302 0.4656; 0.7473 0.9700 0.3868; 0.2473 0.5297 0.3868; 0.2463 0.0283 0.3176; 0.7463 0.4714 0.3176; 0.7418 0.9676 0.2390; 0.2418 0.5321 0.2390", "O": "0.5927 0.1405 0.7309; 0.0927 0.3594 0.7309; 0.1095 0.8673 0.7114; 0.6095 0.6325 0.7114; 0.4978 0.2704 0.6530; 0.9978 0.2294 0.6530; 0.9994 0.7294 0.6425; 0.4993 0.7704 0.6425; 0.6077 0.1331 0.5841; 0.1076 0.3666 0.5841; 0.1069 0.8664 0.5637; 0.6069 0.6333 0.5637; 0.4979 0.2686 0.5056; 0.9979 0.2312 0.5055; 0.9979 0.7312 0.4945; 0.4979 0.7686 0.4945; 0.6068 0.1333 0.4364; 0.1068 0.3663 0.4364; 0.1075 0.8665 0.4160; 0.6075 0.6331 0.4160; 0.4992 0.2703 0.3576; 0.9992 0.2293 0.3575; 0.9977 0.7293 0.3470; 0.4977 0.7704 0.3470; 0.6094 0.1324 0.2886; 0.1094 0.3672 0.2886; 0.0926 0.8593 0.2691; 0.5926 0.6403 0.2691"}}, "notes_on_the_results": {"doubts": ["It lies on another cut of the crystal than the one that breaks the fewest bonds, on which it ended higher or left its phase. Like films may lie on either cut, and a difference between them can be mainly due to that.", "The bare film that its change counts from lies on another cut of the crystal, so that change includes rearranging the film from one cut to the other.", "The bare film that its change counts from is only metastable, 0.12 J/m² over one that has left the phase, in r²SCAN+rVV10."]}, "run_times": ["a crystal's r²SCAN+rVV10 relaxation in VASP, with steps from PET-MAD, 2 runs (12 atoms): 274 to 1,361 s each on 16 vCPUs (AMD EPYC).", "a search of the faces with the learned potential PET-MAD, 5 runs (48 to 52 atoms): 157 to 326 s each on 16 vCPUs (AMD EPYC).", "a film's r²SCAN+rVV10 relaxation in VASP, with steps from PET-MAD, 5 runs (48 to 52 atoms): 449 to 608 s each on 16 vCPUs (AMD EPYC).", "relaxations with the learned potential PET-MAD, 8 runs (48 to 52 atoms): 33 to 91 s each on 8 vCPUs (AMD EPYC, Intel Xeon).", "a film's single points in VASP, in r²SCAN+rVV10, r²SCAN, PBEsol and the LDA, with Bader's charges by critic2, 2 runs (48 to 52 atoms): 703 to 944 s each on 16 vCPUs (Intel Xeon).", "a film's one-shot HSE06 single point in VASP, after one in r²SCAN+rVV10, 2 runs (48 to 52 atoms): 535 to 1,325 s each on 16 vCPUs (AMD EPYC).", "a film's HSE06 single point in VASP, after one in r²SCAN+rVV10, 2 runs (48 to 52 atoms): 3,537 to 4,577 s each on 32 vCPUs (AMD EPYC).", "a crystal's single points in VASP, in r²SCAN+rVV10, r²SCAN, PBEsol and the LDA, with Bader's charges by critic2 (12 atoms): 230 s on 8 vCPUs (AMD EPYC).", "a crystal's one-shot HSE06 single point in VASP, after one in r²SCAN+rVV10, 3 runs (12 atoms): 86 to 197 s each on 8 vCPUs (AMD EPYC).", "a crystal's HSE06 single point in VASP, after one in r²SCAN+rVV10 (12 atoms): 710 s on 16 vCPUs (Intel Xeon).", "a crystal's single points in VASP, in r²SCAN+rVV10, r²SCAN, PBEsol and the LDA, with Bader's charges by critic2, 2 runs (12 atoms): 179 to 240 s each on 16 vCPUs (AMD EPYC).", "a crystal's HSE06 single point in VASP, after one in r²SCAN+rVV10, 2 runs (12 atoms): 1,148 to 1,197 s each on 32 vCPUs (AMD EPYC).", "a molecule's r²SCAN+rVV10 relaxation in VASP, and its single points in the other functionals, 2 runs (2 to 3 atoms): 457 to 496 s each on 16 vCPUs (AMD EPYC)."]}